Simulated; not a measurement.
{"formula": "Cs3TeF", "space_group": "Pm-3m", "property": "Bader charges", "method": {"name": "r²SCAN+rVV10, with Bader's analysis of the density", "program": "our DFT code", "known_error": "In our tests on over 100 crystals, our DFT code's and VASP's mean charges of an element differed by 0.01 e in the median, and by about 0.3 e at most, in perchlorates, where our DFT code's match a calculation with all the electrons."}, "notes": ["A Bader charge is not an oxidation state: in a salt it's usually smaller, and in an alloy it also counts how the atoms share the space.", "Our own script averages the atoms' charges, and gives any maximum of the density on a bond between two like atoms of a non-metal or metalloid to those atoms.", "The values leave out spin–orbit coupling.", "The remaining notes are on the crystal's structure and ground state.", "The gap in r²SCAN+rVV10 is typically 20 to 30% too narrow, by our tests.", "With spin–orbit coupling a gap in r²SCAN+rVV10 is usually too narrow, so it needn't be nearer the real one than the gap without."], "structure": {"cell": {"a": 5.775}, "sites": [["Cs", "3c", 0, 0.5, 0.5], ["Te", "1a", 0, 0, 0], ["F", "1b", 0.5, 0.5, 0.5]], "relaxed_in": "r²SCAN+rVV10", "starting_structure": "a calculated one from the Alexandria database"}, "values": {"mean_charges_e": {"Cs": 0.79, "Te": -1.47, "F": -0.89}, "mean_basin_volumes_Å3": {"Cs": 37.5, "Te": 64.5, "F": 15.6}}, "ground_state": {"method": "r²SCAN+rVV10", "program": "our DFT code", "energy_above_hull_meV_per_atom": 0, "magnetic_order": "none"}, "run_times": {"this_property": ["Our DFT code, r²SCAN+rVV10 single point with Bader charges (5 atoms, 256 k-points): 12 s on 4 vCPUs (Intel Xeon)."]}}